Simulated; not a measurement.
{"formula": "Sr2CaO3", "space_group": "P-3m1", "property": "point defect", "of": {"defect": "La on Ca's site"}, "method": {"name": "r²SCAN supercell at one k-point, searched from several starting structures in PBEsol, relaxed in VASP, given its energies by single points in our DFT code, corrected for its size, and set against HSE06's band edges", "program": "VASP 6.6.1 for the supercells' structures, with our DFT code for their energies, our DFT code for the band edges and the permittivity, and pydefect 0.10.1 for the correction", "known_error": "Twenty donors' levels were 0.15 eV from measured ones on average, but the seven deeper than 0.1 eV were 0.4 off and the worst 1.4; formation energies were 0.5 eV off for Schottky and Frenkel pairs, nearly all in halides, and a like calculation of neutral oxygen vacancies was 0.8 eV off. All those tests but the oxygen vacancies' had VASP's energies for the supercells, and not our DFT code's. The cells weren't relaxed again in our DFT code, which would usually change the energies only slightly."}, "notes": ["Charges from +1 to −1 were calculated, in a supercell of 54 atoms whose images lie 10.7 Å apart. There, at one mean-value k-point, away from Γ, VASP relaxed nine defect structures with PBEsol, and then, with r²SCAN, the best at each charge that the defect held. A relaxation stops, often at its first step in the second functional, once it is predicted to gain under 4 meV more in the first or 8 meV in the second, and that gain is counted. One that runs out of steps may have up to 50 meV left. The size correction (after Kumagai and Oba) uses a static permittivity of 16.2 to 16.4 by axis.", "The remaining notes are on the crystal's structure and ground state.", "The gap in r²SCAN is typically 20 to 30% too narrow, by our tests."], "caution": "Some of these results are doubtful; see the notes after them.", "values": {"host_band_gap_eV": 4.87, "stable_charges": [1, 0], "further_charges_may_be_stable": true, "transition_levels": [{"charges": "+1/0", "above_valence_band_eV": 4.84, "below_conduction_band_eV": 0.03, "kind": "shallow donor"}], "formation_energy_with_fermi_level_at_valence_band_top_eV": {"+1": -4.08, "0": 0.76}, "formation_energy_with_fermi_level_in_mid_gap_eV": -1.65, "growth_for_these_energies": {"favours_the_defect": "most", "chemical_potentials_from_elements_at_0_K_eV": {"La": -0.28, "Ca": -0.49}, "in_equilibrium_with": ["the phases into which the crystal would decompose, in its place", "elemental Sr", "solid CaO from the Materials Project", "solid SrO from the Materials Project", "solid La₂O₃ from the Materials Project"]}}, "structure": {"cell": {"a": 3.561, "c": 8.746}, "sites": [["Sr", "2d", "1/3", "2/3", 0.327], ["Ca", "1a", 0, 0, 0], ["O", "1b", 0, 0, 0.5], ["O", "2d", "1/3", "2/3", 0.8459]], "relaxed_in": "r²SCAN", "starting_structure": "a calculated one from the Open Quantum Materials Database"}, "ground_state": {"method": "r²SCAN", "program": "our DFT code", "energy_above_hull_meV_per_atom": 25, "magnetic_order": "none"}, "notes_on_the_results": {"notes": ["Aligned by the mean electrostatic potential, HSE06's valence-band top lies 0.74 eV below r²SCAN's, and its conduction-band bottom 0.32 eV above r²SCAN's, whose gap is 3.81 eV with the supercell's settings. Unless it is said below, a deep level stays put while those edges move, so its depth changes by that edge's shift.", "The formation energies and levels are from single points in our DFT code with r²SCAN, at the same k-point, on the structures that VASP relaxed: the perfect cell's and the defect's at a charge of +1. The elements' energies are our DFT code's too, as the chemical potentials are. The structures, the spins, the orbitals that decide which states count and the band masses are VASP's. So are r²SCAN's own gap and band edges above.", "The level (+1/0) is shallow: no deeper state of its electron was found by a search that began in PBEsol, and a hydrogen-like model with a calculated band mass of 0.53 free-electron masses binds it by roughly 0.027 eV.", "At a charge of +1, it has 6 O at 2.45 Å, where Ca had 6 O at 2.46 Å.", "These energies put the crystal 25 meV per atom above its competing phases of other formulas, which is within the functional's error, so it is taken as level with them, which narrows the chemical potentials' range or fixes them.", "Where La has a partly filled d or f shell, its levels are less sure, since r²SCAN misplaces such a shell. At a charge of −1 the extra electrons spread widely from each of the search's usual starting structures that settled in PBEsol, whose conduction band lies too low. So three distorted starting structures were relaxed again at a k-point where that band lies 0.39 eV higher. None gave a settled structure with those electrons localised in the gap. A DX centre isn't ruled out.", "O₂ is taken as no richer than at 1000 K and 1 bar, and all else is at 0 K. With the Fermi level less than 4.08 eV above the valence-band top its energy is below zero, so it would form until it had pushed the Fermi level back.", "Only the nearest neighbours are listed, so longer bonds may be left out. HSE06 often makes so wide a gap too narrow, by a few tenths of an eV or, in the widest, by over 2 eV, so levels may lie further from one edge or both than is given, and one just inside the true gap may be missed. The edges' error also passes into the formation energies of charged states, and of those with a shallow or localised carrier."]}, "run_times": {"this_property": ["Our DFT code, r²SCAN single point (6 atoms, 144 k-points): 5 s on 4 vCPUs (AMD EPYC).", "Our DFT code, HSE06 single point with band energies (6 atoms, 81 k-points, bands at 1 k-point): 13 s on 16 vCPUs (AMD EPYC).", "Our DFT code, r²SCAN single point with band energies (6 atoms, 243 k-points, bands at 4 k-points): 5 s on 4 vCPUs (AMD EPYC).", "Our DFT code, r²SCAN DFPT Γ-point phonons, permittivity and Born charges with their ground state (6 atoms, 144 k-points, further k-points of its own for the field's response): 26 s on 4 vCPUs (AMD EPYC).", "pydefect, finite-size charge corrections, 8 runs: 2 s each on 4 vCPUs (AMD EPYC), summing to 16 s.", "Our DFT code, r²SCAN single point, 2 runs (54 atoms, 1 k-point): 16 s and 33 s (charged cell) on 4 vCPUs (Intel Xeon).", "Its runs, timed or not, include those on the perfect crystal, and any on an element, but not those behind its hull of competing phases."]}}